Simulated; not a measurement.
{"material": "β-Al₁.₂₅Ga₀.₇₅O₃/β-Ga₂O₃ on β-Al₁.₂₅Ga₀.₇₅O₃(010)", "family": "junctions of β-Ga₂O₃'s alloys", "design": {"substrate": "beta-Al1.25Ga0.75O3", "face": "010", "first": "beta-Al1.25Ga0.75O3", "second": "beta-Ga2O3"}, "junction": "β-Al₁.₂₅Ga₀.₇₅O₃/β-Ga₂O₃ on β-Al₁.₂₅Ga₀.₇₅O₃(010)", "structure": "β-gallia", "substrate": "β-Al₁.₂₅Ga₀.₇₅O₃", "face": "(010)", "method": {"program": "dft", "version": "0.2.0 for most permittivities and relaxations of superlattices", "settings": "PAW at 520 eV. Each layer is relaxed in r²SCAN as a strained bulk crystal. Its band edges are those of a dielectric-dependent hybrid, which is PBE0 with its share of exact exchange set once to the inverse of the layer's electronic permittivity in r²SCAN. r²SCAN adds the shifts from a finer k-mesh and from spin–orbit coupling. The potentials at the atoms of an r²SCAN superlattice line up the two layers, whose middles are held while the interfaces relax, and the barriers are the mean of its two interfaces'."}, "check_against_measurements": {"summary": "The barrier for electrons was compared with 10 measured junctions of β-(Al,Ga)₂O₃ on β-Ga₂O₃ (Bhuiyan et al., 2020, 2021 and 2023; Wakabayashi et al., 2018), each a valence offset from photoemission plus measured gaps, with up to 52% Al, which was rounded to eighths. Its mean error was 0.07 eV in a value and 0.12 eV in a change between two junctions, but nine of the ten come from one laboratory and are uncertain by 0.15 to 0.2 eV, and four are on (100), which isn't offered here since its calculated value depends by up to 0.2 eV on where the alloy's cell is cut. The barrier for holes, on which the type of alignment rests, failed its check, and the face's effect, alloys with In or more Al, other substrates and the gaps are unchecked.", "properties": {"barrier for electrons": {"bar": "met", "least_change_taken_as_resolved": "0.2 eV"}}, "failed": {"barrier for holes": "an error in a change of 0.133 eV, against a bar of 0.06 and 0.125 for predicting no change"}}, "warnings": "An alloy is one small ordered cell, the interfaces are undoped, and the atoms don't vibrate. Whether a layer could be grown, or would relax its strain, separate or take another structure, is untested.", "definitions": "The barrier for electrons is the second layer's conduction edge less the first's, and that for holes is the first's valence edge less the second's. Of the four methods, the last is the result, and the only one that the check against measurements speaks of. The substrate only sets the lattice in the plane. Strain is positive under tension, against a lattice that in an alloy is interpolated linearly between calculated ones.", "barriers_from_the_first_layer_into_the_second_eV": {"r²SCAN": {"electrons": -1.301, "holes": 0.281}, "HSE06": {"electrons": -1.245, "holes": 0.232}, "dielectric-dependent hybrid": {"electrons": -1.412, "holes": -0.065}, "that hybrid with spin–orbit coupling": {"electrons": -1.412, "holes": -0.065}}, "calculated_alignment": "between straddling and staggered, as one barrier is under 0.1 eV", "layers": [{"material": "β-Al₁.₂₅Ga₀.₇₅O₃", "is_an_ordered_model_of_an_alloy": true, "strains_along_the_cell_vectors_in_the_plane_percent": [0.0, 0.0], "principal_strains_in_the_plane_percent": [0.0, 0.0], "strain_along_the_growth_percent": -0.57, "mean_bonds_A": {"Al–O": 1.927, "Al–O in tetrahedra": 1.781, "Ga–O in tetrahedra": 1.835}, "electronic_permittivity_r2scan": 3.24, "share_of_exact_exchange": 0.308, "orbitals_of_the_edges_r2scan": {"valence": {"O 2p": 0.981, "Al 3p": 0.006, "Ga 4p": 0.006}, "conduction": {"O 2s": 0.307, "O 2p": 0.067, "Al 3s": 0.23, "Al 3p": 0.005, "Ga 4s": 0.38, "Ga 4p": 0.01}}, "gap_eV": {"r²SCAN": 4.235, "HSE06": 5.377, "dielectric-dependent hybrid": 6.737, "that hybrid with spin–orbit coupling": 6.737}, "structure_before_relaxing_A": {"symbols": ["O", "O", "O", "O", "O", "O", "O", "O", "O", "O", "O", "O", "Al", "Al", "Al", "Al", "Al", "Ga", "Ga", "Ga"], "cell": [[5.69, 0.0, 0.0], [-2.888699, 11.621361, 0.0], [0.0, 0.0, 2.958]], "positions": [[0.149265, 1.917525, 0.0], [2.703725, 2.010496, 0.0], [0.029535, 5.764195, 0.0], [2.771766, 5.857166, 0.0], [0.097576, 9.610866, 0.0], [2.652036, 9.703837, 0.0], [4.216115, 0.046485, 1.479], [1.541925, 3.800185, 1.479], [4.096386, 3.893156, 1.479], [-1.295085, 7.728205, 1.479], [1.259375, 7.821176, 1.479], [-1.414815, 11.574876, 1.479], [2.921182, 3.951263, 0.0], [-0.119882, 7.670099, 0.0], [1.324468, 1.859418, 1.479], [1.476833, 9.761944, 1.479], [4.263567, 1.045923, 0.0], [-1.462266, 10.575439, 0.0], [-0.017917, 4.764758, 1.479], [2.819217, 6.856603, 1.479]]}, "structure_after_relaxing_A": {"symbols": ["O", "O", "O", "O", "O", "O", "O", "O", "O", "O", "O", "O", "Al", "Al", "Al", "Al", "Al", "Ga", "Ga", "Ga"], "cell": [[5.69, 0.0, 0.0], [-2.888699, 11.621361, 0.0], [0.0, 0.0, 2.941221]], "positions": [[0.150549, 1.861105, 0.0], [2.727478, 1.99908, 0.0], [0.030215, 5.834666, 0.0], [2.775337, 5.778003, 0.0], [0.118045, 9.607314, 0.0], [2.59778, 9.730571, 0.0], [4.224219, 0.06163, 1.47061], [1.553228, 3.747979, 1.47061], [4.06484, 3.881593, 1.47061], [-1.25871, 7.746146, 1.47061], [1.246968, 7.859788, 1.47061], [-1.407403, 11.629872, 1.47061], [2.903118, 3.918399, 0.0], [-0.085425, 7.684966, 0.0], [1.33373, 1.841917, 1.47061], [1.442617, 9.802208, 1.47061], [4.267083, 1.048556, 0.0], [-1.47638, 10.563052, 0.0], [-0.021766, 4.75101, 1.47061], [2.827485, 6.865759, 1.47061]]}}, {"material": "β-Ga₂O₃", "is_an_ordered_model_of_an_alloy": false, "strains_along_the_cell_vectors_in_the_plane_percent": [-2.05, -2.28], "principal_strains_in_the_plane_percent": [-2.37, -2.02], "strain_along_the_growth_percent": 1.44, "mean_bonds_A": {"Ga–O": 1.983, "Ga–O in tetrahedra": 1.831}, "electronic_permittivity_r2scan": 3.74, "share_of_exact_exchange": 0.267, "orbitals_of_the_edges_r2scan": {"valence": {"O 2p": 0.984, "Ga 3d": 0.013}, "conduction": {"O 2s": 0.327, "O 2p": 0.013, "Ga 4s": 0.656}}, "gap_eV": {"r²SCAN": 3.214, "HSE06": 4.365, "dielectric-dependent hybrid": 5.259, "that hybrid with spin–orbit coupling": 5.26}, "structure_before_relaxing_A": {"symbols": ["O", "O", "O", "O", "O", "O", "O", "O", "O", "O", "O", "O", "Ga", "Ga", "Ga", "Ga", "Ga", "Ga", "Ga", "Ga"], "cell": [[5.69, 0.0, 0.0], [-2.888699, 11.621361, 0.0], [0.0, 0.0, 3.079725]], "positions": [[0.149265, 1.917525, 0.0], [2.703725, 2.010496, 0.0], [0.029535, 5.764195, 0.0], [2.771766, 5.857166, 0.0], [0.097576, 9.610866, 0.0], [2.652036, 9.703837, 0.0], [4.216115, 0.046485, 1.539862], [1.541925, 3.800185, 1.539862], [4.096386, 3.893156, 1.539862], [-1.295085, 7.728205, 1.539862], [1.259375, 7.821176, 1.539862], [-1.414815, 11.574876, 1.539862], [2.921182, 3.951263, 0.0], [-0.119882, 7.670099, 0.0], [1.324468, 1.859418, 1.539862], [1.476833, 9.761944, 1.539862], [4.263567, 1.045923, 0.0], [-1.462266, 10.575439, 0.0], [-0.017917, 4.764758, 1.539862], [2.819217, 6.856603, 1.539862]]}, "structure_after_relaxing_A": {"symbols": ["O", "O", "O", "O", "O", "O", "O", "O", "O", "O", "O", "O", "Ga", "Ga", "Ga", "Ga", "Ga", "Ga", "Ga", "Ga"], "cell": [[5.69, 0.0, 0.0], [-2.888699, 11.621361, 0.0], [0.0, 0.0, 3.082869]], "positions": [[0.138183, 1.94522, 0.0], [2.688431, 1.998475, 0.0], [0.010426, 5.767247, 0.0], [2.790875, 5.854114, 0.0], [0.11287, 9.622887, 0.0], [2.663118, 9.676142, 0.0], [4.235225, 0.043434, 1.541435], [1.557219, 3.812206, 1.541435], [4.107467, 3.865461, 1.541435], [-1.306167, 7.755901, 1.541435], [1.244081, 7.809155, 1.541435], [-1.433924, 11.577928, 1.541435], [2.934373, 3.951276, 0.0], [-0.133073, 7.670085, 0.0], [1.311277, 1.859404, 1.541435], [1.490024, 9.761957, 1.541435], [4.258181, 1.037391, 0.0], [-1.45688, 10.58397, 0.0], [-0.01253, 4.77329, 1.541435], [2.813831, 6.848072, 1.541435]]}}], "superlattice": {"thicknesses_A": {"β-Al₁.₂₅Ga₀.₇₅O₃": 10.3, "β-Ga₂O₃": 10.8}, "atoms_held": [2, 5, 9, 12, 16, 19, 22, 25, 29, 32, 36, 39, 44, 47, 50, 53, 58, 61, 64, 67, 71, 74, 78, 81, 85, 88, 93, 96, 100, 103, 107, 110, 113, 116, 121, 124, 127, 130, 135, 138], "structure_before_relaxing_A": {"symbols": ["O", "O", "O", "O", "O", "O", "O", "O", "O", "O", "O", "O", "O", "O", "O", "O", "O", "O", "O", "O", "O", "O", "O", "O", "O", "O", "O", "O", "O", "O", "O", "O", "O", "O", "O", "O", "O", "O", "O", "O", "O", "O", "Al", "Al", "Al", "Al", "Al", "Al", "Al", "Al", "Al", "Al", "Al", "Al", "Al", "Al", "Al", "Al", "Al", "Al", "Ga", "Ga", "Ga", "Ga", "Ga", "Ga", "Ga", "Ga", "Ga", "Ga", "O", "O", "O", "O", "O", "O", "O", "O", "O", "O", "O", "O", "O", "O", "O", "O", "O", "O", "O", "O", "O", "O", "O", "O", "O", "O", "O", "O", "O", "O", "O", "O", "O", "O", "O", "O", "O", "O", "O", "O", "O", "O", "Ga", "Ga", "Ga", "Ga", "Ga", "Ga", "Ga", "Ga", "Ga", "Ga", "Ga", "Ga", "Ga", "Ga", "Ga", "Ga", "Ga", "Ga", "Ga", "Ga", "Ga", "Ga", "Ga", "Ga", "Ga", "Ga", "Ga", "Ga"], "cell": [[5.69, 0.0, 0.0], [-2.888699, 11.621361, 0.0], [0.0, 0.0, 21.084315]], "positions": [[0.150549, 1.861105, 0.0], [0.150549, 1.861105, 2.941221], [0.150549, 1.861105, 5.882442], [0.150549, 1.861105, 8.823663], [2.727478, 1.99908, 2.941221], [2.727478, 1.99908, 5.882442], [2.727478, 1.99908, 8.823663], [0.030215, 5.834666, 0.0], [0.030215, 5.834666, 2.941221], [0.030215, 5.834666, 5.882442], [0.030215, 5.834666, 8.823663], [2.775337, 5.778003, 2.941221], [2.775337, 5.778003, 5.882442], [2.775337, 5.778003, 8.823663], [0.118045, 9.607314, 0.0], [0.118045, 9.607314, 2.941221], [0.118045, 9.607314, 5.882442], [0.118045, 9.607314, 8.823663], [2.59778, 9.730571, 2.941221], [2.59778, 9.730571, 5.882442], [2.59778, 9.730571, 8.823663], [4.224219, 0.06163, 1.47061], [4.224219, 0.06163, 4.411831], [4.224219, 0.06163, 7.353052], [1.553228, 3.747979, 1.47061], [1.553228, 3.747979, 4.411831], [1.553228, 3.747979, 7.353052], [1.553228, 3.747979, 10.294273], [4.06484, 3.881593, 1.47061], [4.06484, 3.881593, 4.411831], [4.06484, 3.881593, 7.353052], [-1.25871, 7.746146, 1.47061], [-1.25871, 7.746146, 4.411831], [-1.25871, 7.746146, 7.353052], [-1.25871, 7.746146, 10.294273], [1.246968, 7.859788, 1.47061], [1.246968, 7.859788, 4.411831], [1.246968, 7.859788, 7.353052], [1.481296, 0.008511, 1.47061], [1.481296, 0.008511, 4.411831], [1.481296, 0.008511, 7.353052], [1.481296, 0.008511, 10.294273], [2.903118, 3.918399, 0.0], [2.903118, 3.918399, 2.941221], [2.903118, 3.918399, 5.882442], [2.903118, 3.918399, 8.823663], [-0.085425, 7.684966, 2.941221], [-0.085425, 7.684966, 5.882442], [-0.085425, 7.684966, 8.823663], [1.33373, 1.841917, 1.47061], [1.33373, 1.841917, 4.411831], [1.33373, 1.841917, 7.353052], [1.442617, 9.802208, 1.47061], [1.442617, 9.802208, 4.411831], [1.442617, 9.802208, 7.353052], [1.442617, 9.802208, 10.294273], [4.267083, 1.048556, 0.0], [4.267083, 1.048556, 2.941221], [4.267083, 1.048556, 5.882442], [4.267083, 1.048556, 8.823663], [-1.47638, 10.563052, 2.941221], [-1.47638, 10.563052, 5.882442], [-1.47638, 10.563052, 8.823663], [-0.021766, 4.75101, 1.47061], [-0.021766, 4.75101, 4.411831], [-0.021766, 4.75101, 7.353052], [2.827485, 6.865759, 1.47061], [2.827485, 6.865759, 4.411831], [2.827485, 6.865759, 7.353052], [2.827485, 6.865759, 10.294273], [0.138183, 1.94522, 11.835708], [0.138183, 1.94522, 14.918577], [0.138183, 1.94522, 18.001446], [2.688431, 1.998475, 11.835708], [2.688431, 1.998475, 14.918577], [2.688431, 1.998475, 18.001446], [2.688431, 1.998475, -0.0], [0.010426, 5.767247, 11.835708], [0.010426, 5.767247, 14.918577], [0.010426, 5.767247, 18.001446], [2.790875, 5.854114, 11.835708], [2.790875, 5.854114, 14.918577], [2.790875, 5.854114, 18.001446], [2.790875, 5.854114, -0.0], [0.11287, 9.622887, 11.835708], [0.11287, 9.622887, 14.918577], [0.11287, 9.622887, 18.001446], [2.663118, 9.676142, 11.835708], [2.663118, 9.676142, 14.918577], [2.663118, 9.676142, 18.001446], [2.663118, 9.676142, -0.0], [4.235225, 0.043434, 10.294274], [4.235225, 0.043434, 13.377143], [4.235225, 0.043434, 16.460012], [4.235225, 0.043434, 19.542881], [1.557219, 3.812206, 13.377143], [1.557219, 3.812206, 16.460012], [1.557219, 3.812206, 19.542881], [4.107467, 3.865461, 10.294274], [4.107467, 3.865461, 13.377143], [4.107467, 3.865461, 16.460012], [4.107467, 3.865461, 19.542881], [-1.306167, 7.755901, 13.377143], [-1.306167, 7.755901, 16.460012], [-1.306167, 7.755901, 19.542881], [1.244081, 7.809155, 10.294274], [1.244081, 7.809155, 13.377143], [1.244081, 7.809155, 16.460012], [1.244081, 7.809155, 19.542881], [-1.433924, 11.577928, 13.377143], [-1.433924, 11.577928, 16.460012], [-1.433924, 11.577928, 19.542881], [2.934373, 3.951276, 11.835708], [2.934373, 3.951276, 14.918577], [2.934373, 3.951276, 18.001446], [-0.133073, 7.670085, 11.835708], [-0.133073, 7.670085, 14.918577], [-0.133073, 7.670085, 18.001446], [-0.133073, 7.670085, -0.0], [1.311277, 1.859404, 10.294274], [1.311277, 1.859404, 13.377143], [1.311277, 1.859404, 16.460012], [1.311277, 1.859404, 19.542881], [1.490024, 9.761957, 13.377143], [1.490024, 9.761957, 16.460012], [1.490024, 9.761957, 19.542881], [4.258181, 1.037391, 11.835708], [4.258181, 1.037391, 14.918577], [4.258181, 1.037391, 18.001446], [-1.45688, 10.58397, 11.835708], [-1.45688, 10.58397, 14.918577], [-1.45688, 10.58397, 18.001446], [-1.45688, 10.58397, -0.0], [-0.01253, 4.77329, 10.294274], [-0.01253, 4.77329, 13.377143], [-0.01253, 4.77329, 16.460012], [-0.01253, 4.77329, 19.542881], [2.813831, 6.848072, 13.377143], [2.813831, 6.848072, 16.460012], [2.813831, 6.848072, 19.542881]]}, "structure_after_relaxing_A": {"symbols": ["O", "O", "O", "O", "O", "O", "O", "O", "O", "O", "O", "O", "O", "O", "O", "O", "O", "O", "O", "O", "O", "O", "O", "O", "O", "O", "O", "O", "O", "O", "O", "O", "O", "O", "O", "O", "O", "O", "O", "O", "O", "O", "Al", "Al", "Al", "Al", "Al", "Al", "Al", "Al", "Al", "Al", "Al", "Al", "Al", "Al", "Al", "Al", "Al", "Al", "Ga", "Ga", "Ga", "Ga", "Ga", "Ga", "Ga", "Ga", "Ga", "Ga", "O", "O", "O", "O", "O", "O", "O", "O", "O", "O", "O", "O", "O", "O", "O", "O", "O", "O", "O", "O", "O", "O", "O", "O", "O", "O", "O", "O", "O", "O", "O", "O", "O", "O", "O", "O", "O", "O", "O", "O", "O", "O", "Ga", "Ga", "Ga", "Ga", "Ga", "Ga", "Ga", "Ga", "Ga", "Ga", "Ga", "Ga", "Ga", "Ga", "Ga", "Ga", "Ga", "Ga", "Ga", "Ga", "Ga", "Ga", "Ga", "Ga", "Ga", "Ga", "Ga", "Ga"], "cell": [[5.69, 0.0, 0.0], [-2.888699, 11.621361, 0.0], [0.0, 0.0, 21.084315]], "positions": [[0.13107, 1.871025, 0.024874], [0.153421, 1.8608, 2.939224], [0.150549, 1.861105, 5.882442], [0.118645, 1.863404, 8.774785], [2.730202, 1.998343, 2.93806], [2.727478, 1.99908, 5.882442], [2.741479, 2.004543, 8.788641], [0.022882, 5.775027, -0.047268], [0.027532, 5.823379, 2.929382], [0.030215, 5.834666, 5.882442], [0.031221, 5.840163, 8.839165], [2.767968, 5.770744, 2.941288], [2.775337, 5.778003, 5.882442], [2.780184, 5.78398, 8.840062], [0.119478, 9.637405, 0.016248], [0.11734, 9.611249, 2.943171], [0.118045, 9.607314, 5.882442], [0.116626, 9.600524, 8.825961], [2.599025, 9.746439, 2.94636], [2.59778, 9.730571, 5.882442], [2.595285, 9.720372, 8.825423], [4.227074, 0.061036, 1.464559], [4.224219, 0.06163, 4.411831], [4.217513, 0.049293, 7.34225], [1.555159, 3.750045, 1.46295], [1.553228, 3.747979, 4.411831], [1.553724, 3.752245, 7.349103], [1.559884, 3.800816, 10.267697], [4.052718, 3.889657, 1.458349], [4.06484, 3.881593, 4.411831], [4.06445, 3.897125, 7.349979], [-1.291742, 7.740664, 1.518206], [-1.25871, 7.746146, 4.411831], [-1.257758, 7.742221, 7.35067], [-1.279786, 7.748368, 10.269091], [1.257588, 7.860102, 1.508625], [1.246968, 7.859788, 4.411831], [1.247233, 7.855386, 7.350926], [1.48374, 0.015831, 1.446827], [1.481296, 0.008511, 4.411831], [1.478417, -0.000584, 7.368472], [1.467587, -0.040289, 10.349927], [2.90199, 3.923013, -0.022712], [2.902691, 3.91909, 2.939415], [2.903118, 3.918399, 5.882442], [2.905141, 3.926632, 8.818001], [-0.083791, 7.679576, 2.950699], [-0.085425, 7.684966, 5.882442], [-0.084789, 7.685761, 8.818216], [1.342755, 1.847638, 1.472979], [1.33373, 1.841917, 4.411831], [1.339057, 1.839075, 7.34117], [1.446812, 9.800414, 1.478081], [1.442617, 9.802208, 4.411831], [1.442868, 9.796636, 7.35228], [1.446647, 9.778761, 10.305824], [4.258788, 1.054437, -0.000763], [4.270861, 1.044618, 2.93935], [4.267083, 1.048556, 5.882442], [4.25319, 1.033067, 8.808469], [-1.472892, 10.571653, 2.927541], [-1.47638, 10.563052, 5.882442], [-1.479255, 10.549018, 8.844337], [-0.025798, 4.734959, 1.456984], [-0.021766, 4.75101, 4.411831], [-0.01859, 4.757413, 7.361698], [2.810512, 6.844016, 1.459354], [2.827485, 6.865759, 4.411831], [2.829272, 6.862405, 7.358975], [2.816578, 6.867125, 10.316867], [0.121443, 1.945369, 11.842996], [0.138183, 1.94522, 14.918577], [0.134313, 1.952747, 18.00789], [2.688439, 1.998625, 11.846023], [2.688431, 1.998475, 14.918577], [2.686966, 1.997831, 18.001665], [2.73932, 2.008215, 0.011121], [0.016048, 5.771238, 11.853613], [0.010426, 5.767247, 14.918577], [0.005115, 5.758359, 18.004186], [2.791267, 5.8578, 11.848024], [2.790875, 5.854114, 14.918577], [2.784126, 5.840142, 17.992323], [2.783356, 5.786419, -0.042851], [0.122913, 9.631809, 11.787954], [0.11287, 9.622887, 14.918577], [0.116584, 9.626425, 18.006231], [2.618443, 9.699175, 11.780442], [2.663118, 9.676142, 14.918577], [2.652673, 9.693665, 18.007593], [2.63265, 9.703135, 0.028209], [4.226212, 0.026623, 10.265356], [4.227996, 0.037996, 13.376375], [4.235225, 0.043434, 16.460012], [4.236718, 0.091068, 19.598292], [1.559459, 3.809742, 13.375492], [1.557219, 3.812206, 16.460012], [1.562578, 3.793751, 19.597293], [4.089651, 3.873192, 10.276368], [4.107995, 3.869065, 13.380324], [4.107467, 3.865461, 16.460012], [4.07592, 3.865191, 19.585873], [-1.307677, 7.778274, 13.368515], [-1.306167, 7.755901, 16.460012], [-1.321044, 7.76673, 19.535077], [1.253518, 7.85985, 10.27892], [1.245657, 7.81774, 13.371525], [1.244081, 7.809155, 16.460012], [1.249727, 7.820461, 19.535413], [-1.442897, 11.56871, 13.380197], [-1.433924, 11.577928, 16.460012], [-1.425785, 11.574252, 19.514469], [2.942761, 3.948382, 11.835432], [2.934373, 3.951276, 14.918577], [2.941835, 3.938146, 18.009994], [-0.126358, 7.674209, 11.825596], [-0.133073, 7.670085, 14.918577], [-0.129207, 7.668468, 18.006502], [-0.12567, 7.673431, -0.021426], [1.301299, 1.848989, 10.305749], [1.309339, 1.85573, 13.373448], [1.311277, 1.859404, 16.460012], [1.30252, 1.847991, 19.5607], [1.493413, 9.76291, 13.367038], [1.490024, 9.761957, 16.460012], [1.48794, 9.789662, 19.552025], [4.249144, 1.011965, 11.818944], [4.258181, 1.037391, 14.918577], [4.257576, 1.029852, 18.015888], [-1.473506, 10.55653, 11.855267], [-1.45688, 10.58397, 14.918577], [-1.456093, 10.575994, 17.986355], [-1.470375, 10.581595, -0.037085], [-0.01874, 4.770093, 10.321553], [-0.008806, 4.766958, 13.38494], [-0.01253, 4.77329, 16.460012], [-0.024095, 4.742728, 19.530682], [2.81773, 6.852613, 13.383059], [2.813831, 6.848072, 16.460012], [2.808364, 6.828178, 19.534748]]}}, "run_times": ["r²SCAN relaxation of a strained layer in the DFT code, 2 runs (20 atoms): 28 s each on 16 vCPUs (AMD EPYC).", "r²SCAN bands and permittivity of a strained layer in the DFT code, 2 runs (20 atoms): 115 to 140 s each on 16 vCPUs (AMD EPYC, Intel Xeon).", "r²SCAN, HSE06, dielectric-dependent hybrid and spin–orbit levels of a strained layer in the DFT code, 2 runs (20 atoms): 87 to 102 s each on 16 vCPUs (AMD EPYC, Intel Xeon).", "r²SCAN relaxation of the superlattice (140 atoms): 135 s on 16 vCPUs (AMD EPYC)."]}